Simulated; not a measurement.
{"formula": "Sc6NiGe2", "space_group": "P-62m", "property": "relaxed structure and formation energy", "method": {"name": "r²SCAN", "program": "dft", "known_error": "On magnetic metals in our tests, it missed measured formation enthalpies by 0.08 eV per atom and volumes by 2% on average. Its competing phases and elements may have used any of our builds. Put on one zero, their energies agreed within 0.13 meV per atom in nine of ten, but about one magnetic run in fifty ended in another state."}, "notes": ["A learned potential took the relaxation's first steps, and DFT finished it. No distortion of lower symmetry was looked for, except any that an order of spins or orbitals brings, so the crystal may be unstable against one.", "The hull is built from a list of measured and predicted phases of these elements, in the same method. Most of those were relaxed by a learned potential and then loosely by DFT, which in a few left the potential's cell as it was.", "In our tests the cohesive energies of 22 transition metals missed by 0.4 eV per atom on average, and a compound carries its elements' errors in proportion.", "The states at the Fermi level are averaged over about 0.1 eV.", "A label such as Sc1 counts that element's sites, in the structure's order.", "The formation energy is relative to hcp Sc (ferromagnetic in r²SCAN, unlike the real metal; the moments lower that metal by about 40 meV per Sc atom), ferromagnetic fcc Ni and diamond Ge.", "Our list of phases has no other structure of this formula, so none was compared.", "r²SCAN can give a metal moments that are too large, or that the real one lacks, and can choose the wrong order."], "values": {"formation_energy_eV_per_atom": -0.615, "energy_above_hull_meV_per_atom": 43, "cohesive_energy_eV_per_atom": 4.68, "band_gap_eV": 0.0, "states_at_fermi_level_per_eV_per_atom": 0.66, "unenhanced_sommerfeld_coefficient_mJ_per_K2_per_mol_of_atoms": 1.56, "density_g_per_cm3": 4.35, "volume_Å3_per_atom": 20.11, "magnetic_order": "ferromagnetic", "kind_of_order_is_decided_in_this_method": true, "net_moment_μB_per_formula_unit": 3.18, "dimensions_of_bonding": 3, "is_polar": false, "nearest_neighbours_Å": {"Sc–Ni": 2.65, "Sc–Ge": 2.84}, "neighbours": {"Sc1": "4 Ge at 2.94 Å, 1 Ni at 3.02 Å and 6 Sc (2 at 3.19 and 4 at 3.24 Å)", "Sc2": "2 Ni at 2.65 Å, 2 Ge at 2.84 Å and 8 Sc (2 at 3.19, 2 at 3.20 and 4 at 3.24 Å)", "Ni": "9 Sc (6 at 2.65 and 3 at 3.02 Å) [tricapped trigonal prism]", "Ge": "9 Sc (3 at 2.84 and 6 at 2.94 Å)"}, "shortest_distances_of_other_pairs_Å": {"Ni–Ni": 3.78, "Ge–Ge": 3.78}, "lowest_mixture_of_other_formulas": [{"formula": "Sc5Ge3", "space_group": "P6_3/mcm", "share_of_atoms": 0.593, "formation_energy_eV_per_atom": -0.919, "structure_is_from": "the Materials Project"}, {"formula": "Sc3Ni", "space_group": "Pnma", "share_of_atoms": 0.296, "formation_energy_eV_per_atom": -0.257, "structure_is_by_analogy": true}, {"formula": "Sc2Ni", "space_group": "Pnma", "share_of_atoms": 0.111, "formation_energy_eV_per_atom": -0.337, "structure_is_by_analogy": true}], "energy_above_that_mixture_meV_per_atom": 43}, "structure": {"cell": {"a": 7.433, "c": 3.782}, "sites": [["Sc", "3f", 0.4059, 0, 0], ["Sc", "3g", 0.7512, 0, 0.5], ["Ni", "1a", 0, 0, 0], ["Ge", "2d", "1/3", "2/3", 0.5]], "relaxed_in": "r²SCAN", "before_relaxation": {"source": "a calculated one from the Open Quantum Materials Database", "space_group": "P-62m", "cell": {"a": 7.45, "c": 3.787}, "sites": [["Sc", "3f", 0.4053, 0, 0], ["Sc", "3g", 0.7504, 0, 0.5], ["Ni", "1a", 0, 0, 0], ["Ge", "2d", "1/3", "2/3", 0.5]]}}, "run_times": {"relaxation_and_ground_state": ["The learned potential PET-OMat, first guess at the structure, which DFT may not use (9 atoms): 8 s on 4 vCPUs (AMD EPYC).", "r²SCAN single point, 10 runs (9 atoms): from 17 s (96 k-points, spin-polarised) to 1.7 min (637 k-points, spin-polarised) on 4 vCPUs, summing to 7.3 min.", "r²SCAN relaxation (9 atoms, 250 k-points, spin-polarised, 5 steps): 18 s on 16 vCPUs (AMD EPYC).", "r²SCAN relaxation (9 atoms, 250 k-points, 6 steps): 27 s on 4 vCPUs (AMD EPYC).", "r²SCAN single point with band energies (9 atoms, 637 k-points, bands at 128 k-points, spin-polarised): 26 s on 16 vCPUs (AMD EPYC).", "Together these used 43 vCPU-minutes."]}}